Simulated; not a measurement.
{"formula": "Zn3SeS2", "space_group": "Cc", "property": "point defect", "of": {"defect": "Zn vacancy", "site": ["Zn", "4a", 0.0152, 0.2437, 0.5009]}, "method": {"name": "HSE06 supercell at one k-point, with the atoms held where r²SCAN left them after a search in PBEsol, and corrected for its size", "program": "VASP 6.6.1, with our DFT code for the band gap and the permittivities, and pydefect 0.10.1 for the correction", "known_error": "This sort of defect wasn't checked systematically, but donors' levels deeper than 0.1 eV were 0.3 eV from measured ones on average, and anion vacancies' 0.5 eV; it binds localised holes less deeply than our study in r²SCAN, by up to 2 eV in the widest gaps."}, "notes": ["Charges from +2 to −2 were calculated, in a supercell of 48 atoms whose images lie 10.3 Å apart. There, at one mean-value k-point, away from Γ, VASP relaxed 38 defect structures with PBEsol, and then, with r²SCAN, the best at each charge that the defect held. A relaxation stops, often at its first step in the second functional, once it is predicted to gain under 4 meV more in the first or 8 meV in the second, and that gain is counted. One that runs out of steps may have up to 50 meV left. The size correction (after Kumagai and Oba) uses a static permittivity of 8.9. Of three sites it is on the one that is lowest at a charge of −2, by 0.00 and 0.04 eV in PBEsol. Its other charges were started only there, and on another site its levels may differ.", "At a charge of 0 or above, the vacancy's holes can bond the anions around it in many ways. So further starting structures brought those anions together, or moved one towards the empty site. The most promising new structures, if any, were also relaxed in r²SCAN, and count where it finds them clearly lower. A still lower one isn't ruled out.", "The remaining notes are on the crystal's structure and ground state.", "The gap in r²SCAN is typically 20 to 30% too narrow, by our tests."], "caution": "Some of these results are doubtful; see the notes after them.", "structure": {"cell": {"a": 6.712, "b": 11.63, "c": 6.71, "beta": 109.46}, "sites": [["Zn", "4a", 0, 0.0828, 0], ["Zn", "4a", 0.0152, 0.2437, 0.5009], ["Zn", "4a", 0.0183, 0.4102, 0.0132], ["Se", "4a", 0.386, 0.0848, 0.1288], ["S", "4a", 0.3857, 0.2524, 0.6301], ["S", "4a", 0.3865, 0.417, 0.1297]], "relaxed_in": "r²SCAN", "starting_structure": "a calculated one from the Alexandria database"}, "values": {"host_band_gap_eV": 2.98, "stable_charges": [2, 0, -1, -2], "transition_levels": [{"charges": "+2/0", "above_valence_band_eV": 0.48, "below_conduction_band_eV": 2.5}, {"charges": "0/-1", "above_valence_band_eV": 0.8, "below_conduction_band_eV": 2.19}, {"charges": "-1/-2", "above_valence_band_eV": 0.91, "below_conduction_band_eV": 2.07}]}, "ground_state": {"method": "r²SCAN", "program": "our DFT code", "energy_above_hull_meV_per_atom": 6, "magnetic_order": "none"}, "notes_on_the_results": {"notes": ["VASP then ran HSE06 on five of the defect's structures and on the perfect cell, with the atoms held. Those are the states that were stable in r²SCAN or might become so, and the hybrid hasn't tested any other charge. The valence-band top is the perfect cell's highest level, moved by r²SCAN's step from its k-point to the true top, and the gap of 3.0 eV is HSE06's by our DFT code.", "As the Fermi level rises through the gap, the defect's charge goes from +2 to 0, then −1, then −2. (+2/0) lies 0.48 eV above the valence-band top and 2.50 eV below the conduction-band bottom. It takes more than one electron at once (negative U), and there the charge +1 lies 0.77 eV higher. (0/−1) lies 0.80 eV above the valence-band top and 2.19 eV below the conduction-band bottom. (−1/−2) lies 0.91 eV above the valence-band top and 2.07 eV below the conduction-band bottom.", "Counting from the valence-band top, the study from r²SCAN's energies, in the same gap, has (+2/−1) unsettled at 0.42 eV; (−1/−2) at 1.19 eV. That study's energy at a charge of −1 isn't plain r²SCAN's, whose self-interaction tends to spread a carrier. The trapped hole's energy is taken from its orbital, as calculated in the same structure without that carrier.", "At a charge of −2, its 3 nearest S (at first 2.35 Å away) move about 0.05 Å inwards, and its nearest Se (at first 2.44 Å away) moves about 0.2 Å inwards. At a charge of −1, with one unpaired electron and 67% of the atoms' spin on one Se, its 3 nearest S (at first 2.35 Å away) move about 0.1 Å inwards, and its nearest Se (at first 2.44 Å away) moves about 0.15 Å outwards. At a charge of 0, its 3 nearest S (at first 2.35 Å away) move by up to 0.4 Å inwards, and its nearest Se (at first 2.44 Å away) moves about 0.65 Å inwards, and one S and one Se have formed a bond of 2.28 Å. At a charge of +2, one Se atom nearby moves 2.9 Å, into the empty site, and then has 3 S at 2.43 to 2.47 Å.", "With self-interaction taken out, the study in r²SCAN traps a hole 1.19 eV from the valence-band top, at a charge of −1. Methods can differ by half an eV or more on such a carrier, even on one structure.", "At a charge of +2 it has in effect become Se on Zn's site beside a vacancy of Se. No barrier to that change was calculated, so a plain vacancy may persist, with other levels. Only the nearest neighbours are listed, so longer bonds may be left out.", "The charge −1 is stable by only 0.05 eV, which is within this method's error, so it may not be stable at all. HSE06 often makes so wide a gap too narrow, by a few tenths of an eV or, in the widest, by over 2 eV, so levels may lie further from one edge or both than is given, and one just inside the true gap may be missed."]}, "run_times": {"this_property": ["Our DFT code, r²SCAN single point (12 atoms, 36 k-points): 7 s on 4 vCPUs (Intel Xeon 6975P-C).", "Our DFT code, HSE06 single point with band energies (12 atoms, 36 k-points, bands at 1 k-point): 80 s on 16 vCPUs (AMD EPYC).", "Our DFT code, r²SCAN single point with band energies (12 atoms, 100 k-points, bands at 4 k-points): 27 s on 4 vCPUs (AMD EPYC).", "Our DFT code, r²SCAN DFPT Γ-point phonons, permittivity and Born charges with their ground state (12 atoms, 4×4×4 k-mesh, further k-points of its own for the field's response): 79 s on 16 vCPUs (AMD EPYC).", "pydefect, finite-size charge corrections, 41 runs: 2 to 4 s each on 4 vCPUs, summing to 91 s.", "Its runs, timed or not, include those on the perfect crystal, and the semilocal search for the defect's structures."]}}